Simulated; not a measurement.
{"formula": "Ga3AsSe3", "space_group": "Cm", "property": "refractive index and optical absorption", "method": {"name": "r²SCAN+rVV10 by independent particles, moved to HSE06's gap, without excitons, local fields, phonons or spin–orbit coupling", "program": "dft", "known_error": "In our tests on 54 crystals with direct gaps over 1.2 eV, it missed the refractive index measured below the gap by 3% on average, while Abbe numbers were about a quarter too high, and absorption near the edge was often only half the measured."}, "notes": ["The onsets share the error of HSE06's gap. In our tests on 150 semiconductors to which it gave 1 to 4 eV, HSE06 missed the measured gap by 0.3 eV on average, and was up to about 1 eV too narrow in ionic ones."], "caution": "Some of these results are doubtful; see the notes after them.", "values": {"refractive_index_at_long_wavelengths": 2.78, "electronic_permittivity": 7.72, "refractive_index_at_589_nm": 3.09, "refractive_index_at_589_nm_by_polarisation": {"at 12° from a": 3.06, "along b": 3.07, "at 22° from c": 3.13}, "birefringence_at_long_wavelengths": 0.042, "birefringence_at_589_nm": 0.071, "abbe_number": null, "onset_of_direct_absorption_at_1_per_μm_eV": 2.0, "onset_above_band_gap_eV": 0.69, "onset_of_direct_absorption_at_10_per_μm_eV": 2.97, "direct_absorption_at_589_nm_per_μm": 1.8, "efficiency_of_an_ideal_solar_cell_0.5_μm_thick_by_direct_absorption_percent": 20.5}, "structure": {"cell": {"a": 12.975, "b": 3.88, "c": 6.787, "beta": 99.2}, "sites": [["Ga", "2a", 0, 0, 0], ["Ga", "2a", 0.2313, 0, 0.7664], ["Ga", "2a", 0.4937, 0, 0.5056], ["As", "2a", 0.4231, 0, 0.8157], ["Se", "2a", 0.1821, 0, 0.0816], ["Se", "2a", 0.6821, 0, 0.5427], ["Se", "2a", 0.9213, 0, 0.3095]], "relaxed_in": "r²SCAN+rVV10", "starting_structure": "a calculated one, made by putting other elements into a structure from the Materials Project or the Crystallography Open Database and relaxing it with the learned potential PET-OMat"}, "ground_state": {"method": "r²SCAN+rVV10", "program": "dft", "energy_above_hull_meV_per_atom": 10, "magnetic_order": "none"}, "notes_on_the_results": {"notes": ["Every transition is moved up by 0.51 eV, which makes the least direct gap 1.36 eV, as in HSE06. The band gap in HSE06 is 1.31 eV, and without phonons nothing is absorbed between the two.", "The transition across r²SCAN+rVV10's least direct gap, at Γ, is allowed: its Kane energy 2|p|²/m is 1.05 eV, as a mean over polarisations.", "Direct absorption that is under 1 per μm, but can still matter in a thick piece, begins at the least direct gap of 1.36 eV.", "Some polarisation reaches 1 per μm at 1.42 eV, and at 2.32 eV all of them do, a spread of 0.90 eV. The first polarisation lies along b and the last at 9° from a, 90° apart.", "Up to 8 eV, the mean ε₂, smoothed, has a peak of 13 at 5.3 eV.", "Light of 589 nm lies above the direct gap, so the index there is the real part of a complex one, which we haven't tested and which can change fast with the wavelength. The mean index rises by 0.1930 from 656 to 486 nm, for an Abbe number of 10.8, which doesn't count, since the crystal absorbs at or near those wavelengths.", "Sunlight (AM1.5G) offers 35.6 mA/cm² above the band gap of 1.31 eV, of which a film 500 nm thick on a mirror, with no reflection at its front, absorbs 22.2 by direct transitions. With only the radiative loss of a perfect absorber with that gap, a film's efficiency would be 20.5%.", "The remaining notes are on the crystal's structure and ground state.", "At its size, the gap in r²SCAN+rVV10 is typically 20 to 40% too narrow, by our tests, and can be under half the real one."]}, "run_times": {"this_property": ["HSE06 single point with band energies (7 atoms, 96 k-points, bands at 3 k-points): 32 s on 16 vCPUs (AMD EPYC).", "r²SCAN+rVV10 single point with independent-particle optics, 2 runs (7 atoms, 192 k-points): 54 s (1 k-point for the optics, 11 empty bands) and 18 min (32 empty bands) on 4 vCPUs (AMD EPYC).", "Together these used 85 vCPU-minutes."]}}